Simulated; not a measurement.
{"material": "AlN with Ca on 8.33% of the cation sites and Si on 8.33% of the cation sites, as a (0001) film at 0% biaxial strain", "series": ["AlN with 4 X on cation sites and 4 Si on cation sites, in a cell of 48 formula units, as a film at 0% strain: the element X changes", "AlN with 4 Ca on cation sites and 4 X on cation sites, in a cell of 48 formula units, as a film at 0% strain: the element X changes", "AlN with n Ca on cation sites and n Si on cation sites, in a cell of 48 formula units, as a film at 0% strain: the number n changes", "AlN with 4 Ca on cation sites and 4 Si on cation sites, in a cell of 48 formula units, as a film: the strain changes"], "method": "Plane-wave PAW DFT in our DFT code, with static nuclei, in a neutral periodic cell of 48 formula units, Al40Ca4Si4N48. Structures were searched with the learned potential PET-MAD, which also proposed the steps, and relaxed on r²SCAN+rVV10's forces at the k-point (¼, ¼, ¼). Values in r²SCAN, PBEsol and LDA are each relaxed again in that functional, on its own lattice, and HSE06's are single points on the r²SCAN+rVV10 structures. Energies, gaps and charges are taken on four k-points that include Γ, after a search for lower electronic states, which also tries spin in the main method, and in the others if the gap is narrow. A gap is between the last filled and the first empty level there, a defect's included. The smooth cutoff is centred at 570 eV, or 510 eV in HSE06. The film is a bulk cell with no surfaces, whose plane is held at this strain from the same composition's stress-free wurtzite phase (positive is tensile). Its height is free. The cations are in one fixed quasi-random arrangement. Coordinations are Hoppe's effective ones, with their weighted bond lengths. The dopants' and vacancies' sites aren't searched again in the reversed state, so it can differ in energy. Uniform reversal is a climbing elastic band on which the columns of atoms along c are held in step. The atoms are otherwise free. A barrier is its top over the starting state. That top wasn't tested for a second unstable direction, so a lower way may lie beside it. The polarisation is half the charge that a reversal moves along c, by Berry phases. Those phases, and the images' and the reversed state's energies, are at (¼, ¼, ¼). The steepest slope is the field along c at which the band's own path would run downhill throughout. Nothing is relaxed in a field, so it only estimates the intrinsic coercive field. Real films switch by nuclei and moving walls, at lower fields. The free path holds no atoms, and its barrier depends on the cell's size. It was searched with PET-MAD, on which its way between the saddles rests. The other methods have only the saddle that is highest in the main one.", "known_errors": ["The checks against measurements give mean differences, for r²SCAN+rVV10 unless another method is named. Our marks were set beforehand. A value's is in brackets, and changes between compositions or stresses have to be within 50% of their size, with 80% going the right way.", "The polarisation, against the remanent one of AlScN, AlBN, AlYN, AlGdN, GaScN and ZnMgO films: 7% off on 15 values (mark 10%); the changes are 37% off; 6 of 6 go the right way. This met our marks.", "The steepest slope of a uniform reversal's energy against its polarisation, in stress-free cells, against alloy films' coercive fields: 4.0 times as large on 9 values (mark 50%). This missed our marks. In clamped AlScN it's 6 times. Films switch by nuclei and moving walls.", "That slope's relative changes, against those of coercive fields: the changes are 39% off; 12 of 14 go the right way. This met our marks.", "Barriers have no measured values. Other dopants weren't checked, nor the effects of vacancies.", "VASP's r²SCAN+rVV10 differs by 1% on 6 barriers (of 228 meV per formula unit on average).", "In undoped crystals, on 24 barriers (of 409 meV per formula unit on average), the differences from the RPA are 3% for r²SCAN+rVV10, 4% for r²SCAN, 8% for PBEsol, 4% for LDA and 2% for HSE06.", "The free path is searched twice, the second time harder, and the lower sound one is kept. ", "Our DFT code warns that the Berry phases' mesh is coarse, but 2×2×4 k-points changed 7 polarisations by 0.2% at most.", "Another quasi-random arrangement of the dopants changed 12 uniform barriers by 4% on average, and 19 meV per formula unit at most."], "starting_state": {"r²SCAN+rVV10": {"a_A": 3.141, "c_A": 5.034, "c_over_a": 1.603, "mean_u": 0.3816, "least_and_most_buckling_of_a_column_A": [0.37, 0.72], "volume_per_cation_site_A3": 21.5, "by_element": {"Al": {"coordination": 3.9, "bond_A": 1.892, "bader_charge_e": 2.5}, "Ca": {"coordination": 4.0, "bond_A": 2.22, "bader_charge_e": 1.42}, "Si": {"coordination": 3.9, "bond_A": 1.786, "bader_charge_e": 3.13}, "N": {"coordination": 3.7, "bond_A": 1.883, "bader_charge_e": -2.46}}, "mean_stress_in_the_plane_GPa": 0.0}, "gap_eV": {"r²SCAN+rVV10": 3.6, "HSE06": 4.39}}, "uniform_reversal": {"by the layered hexagonal structure": {"motion": "Each buckled layer flattens, and buckles the other way.", "barrier_meV_per_formula_unit": {"r²SCAN+rVV10": 467.1, "r²SCAN": 472.0, "PBEsol": 419.3, "LDA": 426.0, "HSE06": 463.8}, "polarisation_uC_per_cm2": {"r²SCAN+rVV10": 132.8, "r²SCAN": 132.5, "PBEsol": 131.7, "LDA": 133.8}, "steepest_slope_as_a_field_there_and_back_MV_per_cm": {"r²SCAN+rVV10": [41.1, 41.8], "r²SCAN": [41.1, 41.7], "PBEsol": [37.6, 37.8], "LDA": [39.0, 39.4]}, "reversed_state's_energy_meV_per_formula_unit": {"r²SCAN+rVV10": 1.9, "r²SCAN": 1.9, "PBEsol": 1.9, "LDA": 1.9}, "r²SCAN+rVV10": {"anions'_mean_travel_against_the_cations_A": 1.194, "effective_charge_of_an_anion_over_that_travel_e": -2.98, "images": {"charge_switched_uC_per_cm2": [0.0, 6.3, 17.7, 36.8, 63.9, 96.7, 132.4, 170.9, 204.6, 230.9, 248.5, 259.3, 265.6], "energy_meV_per_formula_unit": [0.0, 20.0, 80.9, 183.9, 312.8, 423.8, 467.3, 417.7, 302.0, 178.2, 82.7, 22.7, 1.9], "largest_force_left_eV_per_A": 0.05}}, "top": {"r²SCAN+rVV10": {"a_A": 3.141, "c_A": 4.477, "c_over_a": 1.425, "mean_u": 0.5002, "least_and_most_buckling_of_a_column_A": [-0.02, 0.02], "volume_per_cation_site_A3": 19.12, "by_element": {"Al": {"coordination": 3.5, "bond_A": 1.826, "bader_charge_e": 2.52}, "Ca": {"coordination": 4.4, "bond_A": 2.123, "bader_charge_e": 1.34}, "Si": {"coordination": 3.6, "bond_A": 1.753, "bader_charge_e": 3.17}, "N": {"coordination": 3.3, "bond_A": 1.823, "bader_charge_e": -2.48}}, "mean_stress_in_the_plane_GPa": -32.5}, "gap_eV": {"r²SCAN+rVV10": 3.55, "HSE06": 4.26}}}}, "lowest_free_path_found": {"search": "PET-MAD relaxed 10 paths, towards 1 reversed state. The one that was kept, by its r²SCAN+rVV10 top, began as the route by the layered hexagonal structure, taken by single columns. It has 20 high summits in PET-MAD, of which r²SCAN+rVV10 refined 1.", "barrier_meV_per_formula_unit": {"r²SCAN+rVV10": 80.4, "r²SCAN": 77.3, "PBEsol": 76.6, "LDA": 79.6, "HSE06": 76.9}, "r²SCAN+rVV10": {"barrier_eV_per_cell": 3.86, "barrier_over_the_lowest_uniform_one": 0.17, "columns_at_the_top": {"under a fifth of the way": 9, "on their way": 1, "over four fifths of the way": 14}}, "top": {"r²SCAN+rVV10": {"a_A": 3.141, "c_A": 5.096, "c_over_a": 1.622, "mean_u": 0.5202, "least_and_most_buckling_of_a_column_A": [-0.7, 0.75], "volume_per_cation_site_A3": 21.77, "by_element": {"Al": {"coordination": 3.9, "bond_A": 1.886, "bader_charge_e": 2.5}, "Ca": {"coordination": 4.0, "bond_A": 2.229, "bader_charge_e": 1.42}, "Si": {"coordination": 3.9, "bond_A": 1.788, "bader_charge_e": 3.13}, "N": {"coordination": 3.7, "bond_A": 1.878, "bader_charge_e": -2.46}}, "mean_stress_in_the_plane_GPa": -1.3}, "gap_eV": {"r²SCAN+rVV10": 3.38, "HSE06": 4.2}}}, "changes": {"from": "AlN with Ca on 8.33% of the cation sites and Si on 8.33% of the cation sites, stress-free", "the barrier to uniform reversal by the layered hexagonal structure, in meV per formula unit": {"r²SCAN+rVV10": 218.1, "r²SCAN": 213.5, "PBEsol": 212.8, "LDA": 221.9, "HSE06": 217.7, "methods_agree_on_the_sign": "yes"}, "the barrier on the lowest free path found, in meV per formula unit": {"r²SCAN+rVV10": 0.5, "r²SCAN": 0.4, "PBEsol": 0.5, "LDA": 0.6, "HSE06": 0.5, "methods_agree_on_the_sign": "too close to tell"}, "the polarisation that reverses by the layered hexagonal structure, in μC/cm²": {"r²SCAN+rVV10": 0.0, "r²SCAN": -0.1, "PBEsol": 0.0, "LDA": 0.0, "methods_agree_on_the_sign": "too close to tell"}}, "r²SCAN+rVV10_structure_at_the_top_by_the_layered_hexagonal_structure": {"cell_A": [[9.422, 0.0, 0.0], [0.0, 10.88, 0.0], [0.0, 0.0, 8.954]], "fractional_positions": {"Al": "0.0032 0.0011 0.9806; 0.1650 0.2464 0.9802; 0.9964 0.1694 0.2204; 0.1680 0.4192 0.2127; 0.9964 0.0018 0.4599; 0.1614 0.2567 0.4599; 0.9953 0.1673 0.7197; 0.1575 0.4063 0.7276; 0.0025 0.4996 0.9694; 0.1630 0.7534 0.9649; 0.0013 0.6642 0.2229; 0.1670 0.9144 0.2250; 0.0002 0.4988 0.4709; 0.1623 0.7445 0.4784; 0.9957 0.6630 0.7190; 0.1578 0.9217 0.7165; 0.3296 0.9980 0.9779; 0.4928 0.2536 0.9775; 0.3316 0.1683 0.2264; 0.4974 0.4235 0.2157; 0.4992 0.2547 0.4628; 0.3258 0.1607 0.7159; 0.3294 0.4987 0.9432; 0.5034 0.7441 0.9635; 0.5011 0.9117 0.2211; 0.5061 0.7423 0.4781; 0.5057 0.9226 0.7192; 0.8350 0.2567 0.9703; 0.6642 0.1723 0.2157; 0.6712 0.0009 0.4645; 0.8304 0.2500 0.4691; 0.6684 0.1643 0.7238; 0.8400 0.4163 0.7197; 0.6693 0.5012 0.9591; 0.8383 0.7448 0.9720; 0.8327 0.9160 0.2165; 0.6694 0.5006 0.4824; 0.8361 0.7532 0.4681; 0.6806 0.6730 0.7165; 0.8388 0.9170 0.7228", "Ca": "0.3361 0.9994 0.4700; 0.5089 0.4071 0.7234; 0.3336 0.6790 0.7281; 0.6657 0.0024 0.9705", "Si": "0.3341 0.6612 0.2131; 0.3297 0.4991 0.4943; 0.8338 0.4190 0.2214; 0.6691 0.6625 0.2258", "N": "0.9989 0.0025 0.2211; 0.1628 0.2537 0.2170; 0.9976 0.1701 0.4634; 0.1711 0.4243 0.4632; 0.9972 0.0064 0.7193; 0.1605 0.2448 0.7234; 0.9952 0.1683 0.9767; 0.1664 0.4148 0.9733; 0.9925 0.4945 0.2218; 0.1773 0.7413 0.2201; 0.9974 0.6617 0.4606; 0.1449 0.9035 0.4597; 0.0016 0.4981 0.7190; 0.1396 0.7616 0.7239; 0.0028 0.6618 0.9814; 0.1640 0.9166 0.9822; 0.3332 0.0006 0.2146; 0.4970 0.2573 0.2227; 0.3286 0.1908 0.4649; 0.4936 0.4283 0.4607; 0.3301 0.9931 0.7340; 0.4966 0.2210 0.7184; 0.3306 0.1665 0.9780; 0.4975 0.4244 0.9822; 0.3299 0.5069 0.2284; 0.5009 0.7306 0.2227; 0.3335 0.6573 0.4602; 0.5231 0.8999 0.4534; 0.3126 0.4903 0.7083; 0.5298 0.7609 0.7210; 0.3313 0.6626 0.9824; 0.4799 0.9008 0.9871; 0.6685 0.0038 0.2273; 0.8326 0.2633 0.2229; 0.6651 0.1706 0.4601; 0.8337 0.4165 0.4613; 0.6744 0.0009 0.7058; 0.8314 0.2535 0.7173; 0.6660 0.1946 0.9781; 0.8364 0.4217 0.9798; 0.6767 0.5015 0.2222; 0.8264 0.7440 0.2242; 0.6730 0.6624 0.4515; 0.8355 0.9167 0.4637; 0.6928 0.5137 0.7200; 0.8397 0.7522 0.7161; 0.6706 0.6646 0.9908; 0.8550 0.9035 0.9755"}}, "run_times": ["one route's r²SCAN+rVV10 relaxations and elastic bands in our DFT code, with starts and steps from PET-MAD (96 atoms): 871 s on 8 vCPUs (Intel Xeon).", "a search for paths with PET-MAD, and its r²SCAN+rVV10 saddles in our DFT code, 2 runs (96 atoms): 1,872 to 5,802 s each on 16 vCPUs (AMD EPYC).", "r²SCAN+rVV10 single points in our DFT code, with a search for lower electronic states and Bader charges (96 atoms): 420 s on 8 vCPUs (Intel Xeon).", "the phases, bands and saddle relaxed again in r²SCAN, in our DFT code, with steps from PET-MAD (96 atoms): 839 s on 8 vCPUs (Intel Xeon).", "r²SCAN single points in our DFT code, with a search for lower electronic states (96 atoms): 44 s on 8 vCPUs (AMD EPYC).", "the phases, bands and saddle relaxed again in PBEsol, in our DFT code, with steps from PET-MAD (96 atoms): 620 s on 8 vCPUs (Intel Xeon).", "PBEsol single points in our DFT code, with a search for lower electronic states (96 atoms): 43 s on 8 vCPUs (AMD EPYC 9755).", "the phases, bands and saddle relaxed again in LDA, in our DFT code, with steps from PET-MAD (96 atoms): 573 s on 8 vCPUs (AMD EPYC).", "LDA single points in our DFT code, with a search for lower electronic states (96 atoms): 56 s on 8 vCPUs (Intel Xeon).", "HSE06 single points in our DFT code, with a search for lower electronic states (96 atoms): 22 s on one H100.", "r²SCAN+rVV10 single points in our DFT code, with a search for lower electronic states and Berry phases (96 atoms): 125 s on 8 vCPUs (AMD EPYC).", "r²SCAN single points in our DFT code, with a search for lower electronic states and Berry phases (96 atoms): 211 s on 8 vCPUs (Intel Xeon).", "PBEsol single points in our DFT code, with a search for lower electronic states and Berry phases (96 atoms): 70 s on 8 vCPUs (AMD EPYC).", "LDA single points in our DFT code, with a search for lower electronic states and Berry phases (96 atoms): 107 s on 8 vCPUs (Intel Xeon)."]}